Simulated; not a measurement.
{"series": "Core levels after a step on hydroxylated α-Al₂O₃(0001), with 15.3 bridging OH per nm²: a surface O displaces CO from a precursor of Ru", "what_changes": "the rest of the precursor", "about": "These values are gathered from the members' own records, and the series may have further members that aren't given here. A pair of members is compared in the methods that have both. The methods disagree on it if two put it in opposite orders, each by more than any stated margin, and it's otherwise too close to tell if one is within that margin. Signs are counted likewise. A percentage is null where the mean size is within the margin. Agreement between methods doesn't show that they're right.", "quantities": [{"quantity": "Ru 3d5/2 binding energy from the clean face's vacuum level, in eV", "methods_and_checks": ["Plane-wave PAW DFT in VASP 6.6.1, as the difference of total energies with and without a core hole, corrected on a surface for the hole's periodic images. Each functional takes the same structure, which r²SCAN+rVV10 in our DFT code relaxed, mostly from a learned potential's proposal. Each element's binding energies are tied to one measured line, so the functionals' agreement on their size shows little, and it's their changes between members that test them. The runs have a frozen core, and on our test molecules r²SCAN's 2p shifts of Al, Si, P and S were on average 6 to 7% larger than all-electron PySCF's, by up to 0.6 eV, and some metals' were off by as large a share or more. A small shift whose initial- and final-state parts nearly cancel can be off by a larger one. A member with unlike atoms of an element gives the sort that its note names. Unless the quantity names an element, that atom can be of another element from one member to the next, as the one that binds comes first. Outside metals each face has its own zero, its vacuum level, so a change of binding energy between faces includes that of their potentials, and spectra wouldn't show it as it stands. Members can differ in their site and coverage, and their own records have the known errors."], "members": [{"member": "Ru(chd)(CO)₃", "note": "3d5/2 of Ru in C8H8O2Ru, bonded to 6 C, and to O of the surface; its sort is unchecked against measurements", "r²SCAN": 285.5, "HSE06": 285.4, "PBEsol": 285.33}, {"member": "Ru(dmbd)(CO)₃", "note": "3d5/2 of Ru in C8H10O2Ru, bonded to 6 C, and to O of the surface; its sort is unchecked against measurements", "r²SCAN": 285.82, "HSE06": 285.72, "PBEsol": 285.63}], "agreement": {"margin": 0.1, "all methods": {"on_each_member's_sign": {"agree": 2, "disagree": 0}, "on_each_pair's_order": {"agree": 1, "disagree": 0}}, "HSE06 against r²SCAN": {"on_each_member's_sign": {"agree": 2, "disagree": 0}, "on_each_pair's_order": {"agree": 1, "disagree": 0}, "mean_difference": -0.1, "mean_absolute_difference_as_percent_of_the_mean_size": 0.0, "mean_absolute_difference_in_changes_between_members_as_percent_of_their_mean_size": 0.0}, "PBEsol against r²SCAN": {"on_each_member's_sign": {"agree": 2, "disagree": 0}, "on_each_pair's_order": {"agree": 1, "disagree": 0}, "mean_difference": -0.18, "mean_absolute_difference_as_percent_of_the_mean_size": 0.1, "mean_absolute_difference_in_changes_between_members_as_percent_of_their_mean_size": 6.2}}}, {"quantity": "O 1s binding energy from the clean face's vacuum level, in eV", "methods_and_checks": ["Plane-wave PAW DFT in VASP 6.6.1, as the difference of total energies with and without a core hole, corrected on a surface for the hole's periodic images. Each functional takes the same structure, which r²SCAN+rVV10 in our DFT code relaxed, mostly from a learned potential's proposal. Each element's binding energies are tied to one measured line, so the functionals' agreement on their size shows little, and it's their changes between members that test them. The runs have a frozen core, and on our test molecules r²SCAN's 2p shifts of Al, Si, P and S were on average 6 to 7% larger than all-electron PySCF's, by up to 0.6 eV, and some metals' were off by as large a share or more. A small shift whose initial- and final-state parts nearly cancel can be off by a larger one. A member with unlike atoms of an element gives the sort that its note names. Unless the quantity names an element, that atom can be of another element from one member to the next, as the one that binds comes first. Outside metals each face has its own zero, its vacuum level, so a change of binding energy between faces includes that of their potentials, and spectra wouldn't show it as it stands. Members can differ in their site and coverage, and their own records have the known errors."], "members": [{"member": "Ru(chd)(CO)₃", "note": "1s of O in C8H8O2Ru, bonded to C; its sort is unchecked against measurements", "r²SCAN": 537.34, "HSE06": 537.42, "PBEsol": 537.32}, {"member": "Ru(dmbd)(CO)₃", "note": "1s of O in C8H10O2Ru, bonded to C; its sort is unchecked against measurements", "r²SCAN": 537.7, "HSE06": 537.79, "PBEsol": 537.68}], "agreement": {"margin": 0.1, "all methods": {"on_each_member's_sign": {"agree": 2, "disagree": 0}, "on_each_pair's_order": {"agree": 1, "disagree": 0}}, "HSE06 against r²SCAN": {"on_each_member's_sign": {"agree": 2, "disagree": 0}, "on_each_pair's_order": {"agree": 1, "disagree": 0}, "mean_difference": 0.085, "mean_absolute_difference_as_percent_of_the_mean_size": 0.0, "mean_absolute_difference_in_changes_between_members_as_percent_of_their_mean_size": 2.8}, "PBEsol against r²SCAN": {"on_each_member's_sign": {"agree": 2, "disagree": 0}, "on_each_pair's_order": {"agree": 1, "disagree": 0}, "mean_difference": -0.02, "mean_absolute_difference_as_percent_of_the_mean_size": 0.0, "mean_absolute_difference_in_changes_between_members_as_percent_of_their_mean_size": 0.0}}}, {"quantity": "C 1s binding energy from the clean face's vacuum level, in eV", "methods_and_checks": ["Plane-wave PAW DFT in VASP 6.6.1, as the difference of total energies with and without a core hole, corrected on a surface for the hole's periodic images. Each functional takes the same structure, which r²SCAN+rVV10 in our DFT code relaxed, mostly from a learned potential's proposal. Each element's binding energies are tied to one measured line, so the functionals' agreement on their size shows little, and it's their changes between members that test them. The runs have a frozen core, and on our test molecules r²SCAN's 2p shifts of Al, Si, P and S were on average 6 to 7% larger than all-electron PySCF's, by up to 0.6 eV, and some metals' were off by as large a share or more. A small shift whose initial- and final-state parts nearly cancel can be off by a larger one. A member with unlike atoms of an element gives the sort that its note names. Unless the quantity names an element, that atom can be of another element from one member to the next, as the one that binds comes first. Outside metals each face has its own zero, its vacuum level, so a change of binding energy between faces includes that of their potentials, and spectra wouldn't show it as it stands. Members can differ in their site and coverage, and their own records have the known errors."], "members": [{"member": "Ru(chd)(CO)₃", "note": "1s of C in C8H8O2Ru, bonded to O and Ru; its sort is unchecked against measurements", "r²SCAN": 291.13, "HSE06": 291.59, "PBEsol": 291.11}, {"member": "Ru(dmbd)(CO)₃", "note": "1s of C in C8H10O2Ru, bonded to O and Ru; its sort is unchecked against measurements", "r²SCAN": 291.46, "HSE06": 291.93, "PBEsol": 291.43}], "agreement": {"margin": 0.1, "all methods": {"on_each_member's_sign": {"agree": 2, "disagree": 0}, "on_each_pair's_order": {"agree": 1, "disagree": 0}}, "HSE06 against r²SCAN": {"on_each_member's_sign": {"agree": 2, "disagree": 0}, "on_each_pair's_order": {"agree": 1, "disagree": 0}, "mean_difference": 0.465, "mean_absolute_difference_as_percent_of_the_mean_size": 0.2, "mean_absolute_difference_in_changes_between_members_as_percent_of_their_mean_size": 3.0}, "PBEsol against r²SCAN": {"on_each_member's_sign": {"agree": 2, "disagree": 0}, "on_each_pair's_order": {"agree": 1, "disagree": 0}, "mean_difference": -0.025, "mean_absolute_difference_as_percent_of_the_mean_size": 0.0, "mean_absolute_difference_in_changes_between_members_as_percent_of_their_mean_size": 3.0}}}, {"quantity": "shift from the substrate's own line, of a surface atom that the species has changed, in eV", "methods_and_checks": ["Plane-wave PAW DFT in VASP 6.6.1, as the difference of total energies with and without a core hole, corrected on a surface for the hole's periodic images. Each functional takes the same structure, which r²SCAN+rVV10 in our DFT code relaxed, mostly from a learned potential's proposal. Each element's binding energies are tied to one measured line, so the functionals' agreement on their size shows little, and it's their changes between members that test them. The runs have a frozen core, and on our test molecules r²SCAN's 2p shifts of Al, Si, P and S were on average 6 to 7% larger than all-electron PySCF's, by up to 0.6 eV, and some metals' were off by as large a share or more. A small shift whose initial- and final-state parts nearly cancel can be off by a larger one. A member with unlike atoms of an element gives the sort that its note names. Unless the quantity names an element, that atom can be of another element from one member to the next, as the one that binds comes first. Outside metals each face has its own zero, its vacuum level, so a change of binding energy between faces includes that of their potentials, and spectra wouldn't show it as it stands. Members can differ in their site and coverage, and their own records have the known errors."], "members": [{"member": "Ru(chd)(CO)₃", "note": "1s of surface O bonded to H and 2 Al, and to Ru of the species; its sort is unchecked against measurements", "r²SCAN": 1.37, "HSE06": 1.38, "PBEsol": 1.3}, {"member": "Ru(dmbd)(CO)₃", "note": "1s of surface O bonded to H and 2 Al, and to Ru of the species; its sort is unchecked against measurements", "r²SCAN": 1.46, "HSE06": 1.47, "PBEsol": 1.4}], "agreement": {"margin": 0.1, "all methods": {"on_each_member's_sign": {"agree": 2, "disagree": 0}, "on_each_pair's_order": {"agree": 0, "disagree": 0, "too_close_to_tell": 1}}, "HSE06 against r²SCAN": {"on_each_member's_sign": {"agree": 2, "disagree": 0}, "on_each_pair's_order": {"agree": 0, "disagree": 0, "too_close_to_tell": 1}, "mean_difference": 0.01, "mean_absolute_difference_as_percent_of_the_mean_size": 0.7, "mean_absolute_difference_in_changes_between_members_as_percent_of_their_mean_size": null}, "PBEsol against r²SCAN": {"on_each_member's_sign": {"agree": 2, "disagree": 0}, "on_each_pair's_order": {"agree": 0, "disagree": 0, "too_close_to_tell": 1}, "mean_difference": -0.065, "mean_absolute_difference_as_percent_of_the_mean_size": 4.6, "mean_absolute_difference_in_changes_between_members_as_percent_of_their_mean_size": null}}}]}